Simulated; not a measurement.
{"formula": "Na2Ba", "space_group": "P6_3/mmc", "property": "orbital make-up of the electronic states", "method": {"name": "r²SCAN, with Löwdin's projections of the states", "program": "our DFT code", "known_error": "In our tests on 61 crystals, our DFT code and VASP agreed within 0.05 eV on a centre and 1 point on a share nine times in ten, but another choice of orbitals often changes a share by 10 to 60% of itself, and typically moves a centre by 0.1 eV, or by 0.3 for an early metal's d and 0.7 for a metal's p."}, "notes": ["Our DFT code projects the states on free atoms' orbitals, made orthogonal by Löwdin's method, and our own script averages over energy, so counts and shares are approximate.", "A shell's centre is the mean energy of the middle 80% of its filled states, over all its element's atoms, and its marks are the means around their 10% and 90% points. Its count includes its share of the bonds, so a formally empty shell has one too.", "Energies are from the Fermi level, and states are counted down to −17 eV. A shell may have gaps between its marks, so its centre is a mean and needn't be a level. Weight in a distant band can pull a mark far out, and the centre too.", "Densities of states are of both spins, and are converged to about 5%, except beside narrow peaks and in dips. Those at the Fermi level are averaged over about 0.1 eV, so beside a steep edge they take in its tail.", "The empty d shell of Ba is projected on for the shares, and not for the counts.", "The d shell of Ba is wide enough to take in part of the neighbours' states, so its weight at the Fermi level can be too high.", "These states are calculated without spin–orbit coupling, which would split Ba 5p."], "caution": "Some of these results are doubtful; see the notes after them.", "structure": {"cell": {"a": 7.4, "c": 11.923}, "sites": [["Na", "2a", 0, 0, 0], ["Na", "6h", 0.1686, 0.3372, 0.25], ["Ba", "4f", "1/3", "2/3", 0.561]], "relaxed_in": "r²SCAN", "starting_structure": "a measured one from the Crystallography Open Database"}, "values": {"filled_shells": {"Ba 5p": {"electrons_per_atom": 6.0, "centre_eV": -15.09, "lower_mark_eV": -15.2, "upper_mark_eV": -15.0}}, "states_at_the_fermi_level_per_eV_per_atom": 0.7, "mean_states_per_eV_per_atom_in_ranges_from_the_fermi_level": {"−1.5 to 0 eV": 0.6, "−0.3 to 0 eV": 0.76, "0 to 0.3 eV": 0.87, "0 to 1.5 eV": 1.25}, "shares_at_the_fermi_level_percent": {"Ba 5d": 54, "the rest": 46}, "states_at_the_fermi_level_per_eV_per_atom_of_its_element": {"Ba 5d": 1.13}}, "ground_state": {"method": "r²SCAN", "program": "our DFT code", "energy_above_hull_meV_per_atom": 0, "magnetic_order": "none"}, "notes_on_the_results": {"notes": ["Within 1.5 eV of the Fermi level the density of states, per eV and atom and averaged over about 0.1 eV, is highest (2.54) at +1.00 eV. It stays above half of that from +0.53 to +1.18 eV. Within 1.5 eV of the Fermi level it is lowest (0.41) at −1.40 eV.", "The rest of the states lies in shells that aren't named, such as most elements' outer s, or in no orbital, as between the atoms. At the Fermi level it is so large that the named shells are a poor description. Most metals' empty p shells aren't projected on, so their neighbours' counts and shares take in part of that weight."]}, "run_times": {"this_property": ["Our DFT code, r²SCAN single point with density of states, 2 runs (12 atoms, 108 k-points, 600-point k-mesh for the density of states): 21 to 25 s each on 16 vCPUs (AMD EPYC).", "Of these, the runs added for the analysis of the shells (methods run: r²SCAN) used 5.6 vCPU-minutes.", "Of these, the runs added for the analysis of the Fermi level (methods run: r²SCAN) used 6.7 vCPU-minutes.", "A calculation may also rest on runs that weren't added for it."]}}